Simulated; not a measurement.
{"formula": "Cu2CrTe4", "space_group": "I-42m", "property": "electric field gradients and quadrupole couplings", "method": {"name": "r²SCAN+rVV10", "program": "dft", "known_error": "In our tests on 74 crystals, none a known magnet or with a U, 83 quadrupole couplings lay typically 10% from the measured ones, but small ones can be far off, and in four salts with nearly degenerate d orbitals Fe's Mössbauer splittings were mostly 1.6 to 3 times too large."}, "notes": ["The gradients are for atoms at rest. Vzz is the tensor's principal value of largest size. A coupling is the size of eQVzz/h, for the isotope's tabulated quadrupole moment Q (Stone, IAEA, INDC(NDS)-0833, 2021).", "Spin–orbit coupling is left out, which can move the gradients at and beside Te. In our tests it moved some heavy elements' by next to nothing, and Bi's in Bi₂Se₃ by over half.", "The remaining notes are on the crystal's structure and ground state.", "r²SCAN+rVV10 can give a metal moments that are too large, or that the real one lacks, and can choose the wrong order."], "caution": "Some of these results are doubtful; see the notes after them.", "values": {"sites": {"Cu": {"Vzz_1e21_V_per_m2": -1.77, "asymmetry": 0.32, "isotope": "63Cu", "quadrupole_coupling_size_MHz": 9.4, "highest_NQR_line_MHz": 4.78}, "Cr": {"Vzz_1e21_V_per_m2": 0.97, "asymmetry": 0.26, "isotope": "53Cr", "quadrupole_coupling_size_MHz": 3.52, "highest_NQR_line_MHz": 1.78}, "Te": {"Vzz_1e21_V_per_m2": 9.52, "asymmetry": 0.27}}}, "structure": {"cell": {"a": 5.635, "c": 11.615}, "sites": [["Cu", "4c", 0, 0.5, 0], ["Cr", "2a", 0, 0, 0], ["Te", "8i", 0.2507, 0.2507, 0.1353]], "relaxed_in": "r²SCAN+rVV10", "starting_structure": "a guess, made by putting other elements into a structure that a learned potential had relaxed, and scaling its cell"}, "ground_state": {"method": "r²SCAN+rVV10", "program": "dft", "energy_above_hull_meV_per_atom": 193, "magnetic_order": "antiferromagnetic"}, "notes_on_the_results": {"notes": ["By Löwdin's projections, Cu's d orbitals hold 9.70 electrons, and dxy + dx²−y² − (dxz + dyz)/2 − dz² is 0.00, with z along the axis of Vzz. These counts move charge from anions to cations, so they compare only between sites with like neighbours, and to about 0.03 electron. A positive imbalance makes Vzz more positive, but uneven p orbitals, which aren't counted, often outweigh it.", "At Cr and Te, a coarser mesh of k-points may change the gradient by up to a quarter, or by 0.04 × 10²¹ V/m² where it is small.", "The gradients are those of the magnetic state, whose order, uneven filling of the orbitals or slight distortion can give a site a gradient or an asymmetry that the structure's symmetry forbids. Where it makes a site's atoms differ, the largest is given. Vzz runs from +7.91 to +9.52 at Te. An NQR line leaves out the hyperfine field of that order, which would split it.", "The remaining notes are on the crystal's structure and ground state.", "In its magnetic order, a distortion strains the crystal by up to 1.6% and shifts atoms by up to 0.02 Å, which is averaged out in the structure that is given."]}, "run_times": {"this_property": ["r²SCAN+rVV10 single point with electric field gradients, 2 runs (14 atoms, spin-polarised): 89 s (240 k-points) and 2.4 min (540 k-points) on 16 vCPUs (AMD EPYC).", "r²SCAN+rVV10 single point (14 atoms, 240 k-points, spin-polarised): 1.7 min on 16 vCPUs (AMD EPYC).", "Together these used 89 vCPU-minutes."]}}